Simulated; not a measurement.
{"formula": "Ba3Pd2In3", "space_group": "Cmcm", "property": "orbital make-up of the electronic states", "method": {"name": "r²SCAN, with Löwdin's projections of the states", "program": "our DFT code", "known_error": "In our tests on 61 crystals, our DFT code and VASP agreed within 0.05 eV on a centre and 1 point on a share nine times in ten, but another choice of orbitals often changes a share by 10 to 60% of itself, and typically moves a centre by 0.1 eV, or by 0.3 for an early metal's d and 0.7 for a metal's p."}, "notes": ["Our DFT code projects the states on free atoms' orbitals, made orthogonal by Löwdin's method, and our own script averages over energy, so counts and shares are approximate.", "A shell's centre is the mean energy of the middle 80% of its filled states, over all its element's atoms, and its marks are the means around their 10% and 90% points. Its count includes its share of the bonds, so a formally empty shell has one too.", "Energies are from the Fermi level, and states are counted down to −12 eV, or −17 for Ba 5p, In 5s and In 5p. A shell may have gaps between its marks, so its centre is a mean and needn't be a level. Weight in a distant band can pull a mark far out, and the centre too.", "Densities of states are of both spins, and are converged to about 5%, except beside narrow peaks and in dips. Those at the Fermi level are averaged over about 0.1 eV, so beside a steep edge they take in its tail.", "The rest of the states lies in shells that aren't named, such as most elements' outer s, or in no orbital, as between the atoms. Most metals' empty p shells aren't projected on, so their neighbours' counts and shares take in part of that weight.", "The empty d shell of Ba is projected on for the shares, and not for the counts.", "The d shell of Ba is wide enough to take in part of the neighbours' states, so its weight at the Fermi level can be too high.", "These states are calculated without spin–orbit coupling, which would split Ba 5p and In 5p."], "values": {"filled_shells": {"Ba 5p": {"electrons_per_atom": 5.9, "centre_eV": -14.02, "lower_mark_eV": -14.4, "upper_mark_eV": -13.8}, "Pd 4d": {"electrons_per_atom": 9.5, "centre_eV": -2.83, "lower_mark_eV": -3.5, "upper_mark_eV": -2.1}, "In 5s": {"electrons_per_atom": 1.5, "centre_eV": -5.23, "lower_mark_eV": -7.0, "upper_mark_eV": -1.7}, "In 5p": {"electrons_per_atom": 2.5, "centre_eV": -1.7, "lower_mark_eV": -5.9, "upper_mark_eV": -0.2}}, "states_at_the_fermi_level_per_eV_per_atom": 0.68, "mean_states_per_eV_per_atom_in_ranges_from_the_fermi_level": {"−1.5 to 0 eV": 0.56, "−0.3 to 0 eV": 0.69, "0 to 0.3 eV": 0.63, "0 to 1.5 eV": 0.75}, "shares_at_the_fermi_level_percent": {"In 5p": 47, "Ba 5d": 33, "Pd 4d": 8, "In 5s": 3, "the rest": 9}, "states_at_the_fermi_level_per_eV_per_atom_of_its_element": {"Ba 5d": 0.6, "Pd 4d": 0.21, "In 5s": 0.047, "In 5p": 0.86}}, "structure": {"cell": {"a": 4.542, "b": 12.445, "c": 17.729}, "sites": [["Ba", "4c", 0, 0.1597, 0.25], ["Ba", "8f", 0, 0.4509, 0.1039], ["Pd", "8f", 0, 0.2565, 0.6132], ["In", "4c", 0, 0.8639, 0.25], ["In", "8f", 0, 0.1744, 0.0365]], "relaxed_in": "r²SCAN", "starting_structure": "a calculated one from the Alexandria database"}, "ground_state": {"method": "r²SCAN", "program": "our DFT code", "energy_above_hull_meV_per_atom": 34, "magnetic_order": "none"}, "notes_on_the_results": {"notes": ["Within 1.5 eV of the Fermi level the density of states, per eV and atom and averaged over about 0.1 eV, is highest (0.94) at +1.25 eV. Within 1.5 eV of the Fermi level it is lowest (0.37) at the lower end of that range."]}, "run_times": {"this_property": ["Our DFT code, r²SCAN single point with density of states, 2 runs (16 atoms, 192 k-points, 900-point k-mesh for the density of states): 93 s to 2.0 min each on 16 vCPUs (AMD EPYC).", "Of these, the runs added for the analysis of the shells (methods run: r²SCAN) used 25 vCPU-minutes.", "Of these, the runs added for the analysis of the Fermi level (methods run: r²SCAN) used 31 vCPU-minutes.", "A calculation may also rest on runs that weren't added for it."]}}